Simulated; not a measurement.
{"formula": "Ag2In2SeS3", "space_group": "C2", "property": "point defect", "of": {"defect": "N on S's site", "site": ["S", "2b", 0, 0.2502, 0.5]}, "method": {"name": "r²SCAN+rVV10 supercell at one k-point, searched from several starting structures in PBEsol, corrected for its size, and set against HSE06's band edges", "program": "VASP 6.6.1, with our DFT code for the band edges and the permittivity, and pydefect 0.10.1 for the correction", "known_error": "Twenty-four acceptors' levels were 0.26 eV from measured ones on average, and mostly too deep; formation energies were 0.5 eV off for Schottky and Frenkel pairs, nearly all in halides, and a like calculation of neutral oxygen vacancies was 0.8 eV off."}, "notes": ["Charges from +1 to −1 were calculated, in a supercell of 48 atoms whose images lie 10.9 Å apart. There, at one mean-value k-point, away from Γ, VASP relaxed eleven defect structures with PBEsol, and then, with r²SCAN+rVV10, the best at each charge that the defect held. A relaxation stops, often at its first step in the second functional, once it is predicted to gain under 4 meV more in the first or 8 meV in the second, and that gain is counted. One that runs out of steps may have up to 50 meV left. The size correction (after Kumagai and Oba) uses a static permittivity of 9.8 to 10.5 by axis. Of two sites it is on the one that is lowest at a charge of −1, by 0.02 eV in PBEsol. Its other charges were started only there, and on another site its levels may differ.", "N₂ is taken as no richer than at 1000 K and 1 bar, and all else is at 0 K.", "The remaining notes are on the crystal's structure and ground state.", "r²SCAN+rVV10 puts Cu's and Ag's filled d levels too high, so such a compound's gap is typically 0.6 to 1.1 eV too narrow, and can close."], "caution": "Some of these results are doubtful; see the notes after them.", "values": {"host_band_gap_eV": 1.34, "stable_charges": [0, -1], "transition_levels": [{"charges": "0/-1", "above_valence_band_eV": 0.57, "below_conduction_band_eV": 0.77}], "formation_energy_with_fermi_level_at_valence_band_top_eV": {"+1": 4.41, "0": 3.61, "-1": 4.18}, "formation_energy_with_fermi_level_in_mid_gap_eV": 3.51, "growth_for_these_energies": {"favours_the_defect": "most", "chemical_potentials_from_elements_at_0_K_eV": {"N": -1.03, "S": -0.5}, "in_equilibrium_with": ["the phases into which the crystal would decompose, in its place", "elemental Ag", "N₂ gas at 1000 K and 1 bar", "solid Ag₂Se from the Materials Project", "solid AgIn₅S₈ from the Materials Project", "solid AgInSe₂ from the Materials Project"]}, "unpaired_electrons": {"0": 1, "-1": 0}}, "structure": {"cell": {"a": 12.827, "b": 5.879, "c": 5.974, "beta": 117.4}, "sites": [["Ag", "4c", 0.1346, 0, 0.8647], ["In", "4c", 0.1251, 0.4866, 0.377], ["Se", "2a", 0, 0.7459, 0], ["S", "2b", 0, 0.2502, 0.5], ["S", "4c", 0.2479, 0.2338, 0.2631]], "relaxed_in": "r²SCAN+rVV10", "starting_structure": "a calculated one from the Open Quantum Materials Database"}, "ground_state": {"method": "r²SCAN+rVV10", "program": "our DFT code", "energy_above_hull_meV_per_atom": 7, "magnetic_order": "none"}, "notes_on_the_results": {"notes": ["Aligned by the mean electrostatic potential, HSE06's valence-band top lies 0.43 eV below r²SCAN+rVV10's, and its conduction-band bottom 0.23 eV above r²SCAN+rVV10's, whose gap is 0.69 eV with the supercell's settings. Unless it is said below, a deep level stays put while those edges move, so its depth changes by that edge's shift.", "At a charge of −1, it has 2 In at 2.08 Å and 2 Ag at 2.21 Å, where S had 2 In at 2.48 Å and 2 Ag at 2.54 Å. At a charge of 0, with one unpaired electron and 34% of the atoms' spin on one N, it has 2 In at 2.12 Å and 2 Ag at 2.18 Å, where S had 2 In at 2.48 Å and 2 Ag at 2.54 Å, and lies 0.3 Å off the site.", "These energies put the crystal 7 meV per atom above its competing phases of other formulas, which is within the functional's error, so it is taken as level with them, which narrows the chemical potentials' range or fixes them.", "The following capture's numbers are only for information, and aren't settled, since its level may in truth be shallow. At a charge of 0 the defect can capture an electron from the conduction-band bottom, which frees 0.77 eV. The atoms then move, by 5.1 amu^½ Å in mass-weighted distance, and give 0.13 eV to phonons, so the emission peaks at 0.64 eV. Of that relaxation, 0.06 eV is the correction for the cell's size, mostly for the ions' polarisation beyond it. The motion and its forces are only those within the cell. They relax too little within the cell for the phonons' energy to be told from noise, but by a classical estimate the band is 0.19 eV wide at half its height at 300 K. As it came, that energy is 34 meV, for a Huang–Rhys factor of 3.8, which is only for information. The two states' parabolas cross 0.81 eV up, which is the classical barrier to capture without light. Any error in HSE06's gap passes into these energies.", "At a charge of +1, where it isn't stable, the last carriers may be the band's own, which only so small a cell holds near the defect. The depth of the level (0/−1) is nearly all the valence-band top's move to HSE06's and the size correction, so it may in truth be shallow. Only the nearest neighbours are listed, so longer bonds may be left out."]}, "run_times": {"this_property": ["Our DFT code, r²SCAN single point, 2 runs (8 atoms): 11 s (48 k-points) and 28 s (200 k-points) on 4 vCPUs (AMD EPYC).", "Our DFT code, r²SCAN single point with band energies (8 atoms, 128 k-points, bands at 194 k-points): 14 s on 16 vCPUs (AMD EPYC).", "Our DFT code, r²SCAN single point with band energies, 2 runs (8 atoms): 16 s (128 k-points, bands at 5 k-points) and 19 s (5×5×5 k-mesh, bands at 4 k-points) on 4 vCPUs (AMD EPYC).", "Our DFT code, HSE06 single point with band energies (8 atoms, 75 k-points, bands at 1 k-point): 1.7 min on 16 vCPUs (AMD EPYC).", "Our DFT code, r²SCAN DFPT Γ-point phonons, permittivity and Born charges with their ground state (8 atoms, 200 k-points, further k-points of its own for the field's response): 1.9 min on 16 vCPUs (AMD EPYC).", "pydefect, finite-size charge corrections, 16 runs: 2 to 4 s each on 4 vCPUs (AMD EPYC), summing to 48 s.", "Its runs, timed or not, include those on the perfect crystal, and any on an element, but not those behind its hull of competing phases."]}}